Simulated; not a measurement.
{"formula": "Lu2O2S", "space_group": "P-3m1", "property": "refractive index and optical absorption", "method": {"name": "r²SCAN by independent particles, moved to HSE06's gap, without excitons, local fields, phonons or spin–orbit coupling", "program": "dft", "known_error": "In our tests on 54 crystals with direct gaps over 1.2 eV, it missed the refractive index measured below the gap by 3% on average, while Abbe numbers were about a quarter too high, and absorption near the edge was often only half the measured."}, "notes": ["r²SCAN puts lutetium's filled 4f level too high, so it may form the valence top here or mix into it, where a real crystal's doesn't.", "The remaining notes are on the crystal's structure and ground state.", "The gap in r²SCAN is typically 20 to 30% too narrow, by our tests."], "caution": "Some of these results are doubtful; see the notes after them.", "values": {"refractive_index_at_long_wavelengths": 2.21, "electronic_permittivity": 4.87, "refractive_index_at_589_nm": 2.26, "birefringence_at_long_wavelengths": 0.002, "birefringence_at_589_nm": 0.004, "abbe_number": 32, "onset_of_direct_absorption_at_1_per_μm_eV": 4.78, "onset_above_band_gap_eV": 0.6, "onset_of_direct_absorption_at_10_per_μm_eV": 5.7, "direct_absorption_at_589_nm_per_μm": 0, "efficiency_of_an_ideal_solar_cell_0.5_μm_thick_by_direct_absorption_percent": 0.0}, "structure": {"cell": {"a": 3.699, "c": 6.479}, "sites": [["Lu", "2d", "1/3", "2/3", 0.283], ["O", "2d", "1/3", "2/3", 0.6294], ["S", "1a", 0, 0, 0]], "relaxed_in": "r²SCAN", "starting_structure": "a calculated one from the Materials Project"}, "measured": ["The measured optical gap is 4.48 eV, at an unstated temperature, by diffuse reflectance, on a powder, taken here to be of the form with space group P-3m1 (Fonseca et al., ACS Omega, 2025).", "A measured optical gap includes the effect of vibrations, which usually narrow it, by as much as 1 eV in the widest gaps. The exciton's binding lowers it too, and only some calculations include that. It can lie above a calculated one where the gap is indirect or forbidden, or where it is read from a Tauc plot, which depends on the kind of transition that is assumed."], "ground_state": {"method": "r²SCAN", "program": "dft", "energy_above_hull_meV_per_atom": 0, "magnetic_order": "none"}, "notes_on_the_results": {"notes": ["Every transition is moved up by 0.66 eV, which makes the least direct gap 4.24 eV, as in HSE06. The band gap in HSE06 is 4.18 eV, and without phonons nothing is absorbed between the two.", "The transition across r²SCAN's least direct gap, at Γ, is weak: its Kane energy 2|p|²/m is 0.07 eV, as a mean over polarisations (0.10 across c and 0.00 along c). That is summed over the 2 transitions within about 0.03 eV of the lowest. The first transition at that point whose mean Kane energy is 1 eV or more lies 0.36 eV higher.", "Direct absorption that is under 1 per μm, but can still matter in a thick piece, begins at the least direct gap of 4.24 eV.", "Some polarisation reaches 1 per μm at 4.62 eV, and at 5.00 eV all of them do, a spread of 0.37 eV. By axis, it is first reached at 5.00 eV across c and 4.62 eV along c.", "Up to 11 eV, the mean ε₂, smoothed, has a peak of 10 at 8.1 eV.", "Spin–orbit coupling, which is left out, narrows the band gap by 0.06 eV, and may move the onsets by as much.", "The onsets share the error of HSE06's gap. In our tests on crystals other than halides to which it gave 4 to 6 eV, HSE06 missed 14 measured band gaps by 0.4 eV on average, nearly always too narrow, and 28 edges of absorption by as much, either way."]}, "run_times": {"this_property": ["HSE06 single point with band energies (5 atoms, 75 k-points, bands at 3 k-points): 8 s on 16 vCPUs (AMD EPYC).", "r²SCAN single point with independent-particle optics, 2 runs (5 atoms, 243 k-points): 7 s (1 k-point for the optics, 20 empty bands) and 3.0 min (27 empty bands) on 4 vCPUs (AMD EPYC).", "Together these used 15 vCPU-minutes."]}}